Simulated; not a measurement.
{"formula": "Y3Ir2In4", "space_group": "P-6", "property": "optical response and colour of a metal", "method": {"name": "r²SCAN", "program": "dft", "known_error": "In our tests on 21 metals, its reflectance near 633 nm missed the measured one by 4 percentage points in the median, but by 19 to 28 in copper, TiN and AuAl₂, and in an earlier test by 38 in VN."}, "notes": ["The spectrum is that of independent particles, without local fields or spin–orbit coupling. The free electrons' damping isn't calculated, but taken as 0.1 eV. The transitions between bands are smeared by 0.1 eV, and their lifetimes, which would smooth peaks and dips, are left out.", "A reflectance is a flat surface's at normal incidence, and the colour is that of its mirror reflection in daylight. They and ε are means over polarisations. The film is free-standing and has that mean ε, and the sunlight is AM1.5G. The sphere is far smaller than the wavelength, and a value for a range is a mean over photon energy. The dip is the lowest clear local minimum from 390 to 750 nm, and its place is only rough.", "The lowest plasmon is taken as the first energy at which ε₁ rises through zero with an ε₂ under 2, or under 5 if that zero is sharp. The strongest peak of energy loss can lie far higher. Over 8 eV ε₁ often grazes zero, so the plasmon can be many eV wide, and another zero could have counted. Its energy hasn't been tested against measurement."], "values": {"unscreened_plasma_energy_of_free_electrons_eV": 3.35, "least_unscreened_plasma_energy_over_polarisations_eV": 2.46, "polarisation_of_plasmon_and_onset": "along c", "lowest_plasmon_eV": 13.26, "interband_onset_eV": null, "reflectance_percent": {"450 nm": 49, "550 nm": 50, "633 nm": 52, "650 nm": 51}, "permittivity_at_633_nm": {"ε1": 7.6, "ε2": 24}, "dip_in_reflectance": {"wavelength_nm": 400, "reflectance_percent": 45}, "interband_ε2": {"0.5 eV": 61, "0.75 eV": 45, "1 eV": 21, "1.25 eV": 18, "1.5 eV": 15, "2 eV": 24, "3 eV": 13, "5 eV": 7.9}, "colour_CIELAB": {"L*": 77, "a*": 0, "b*": 1, "C*": 2}, "sunlight_absorbed_by_an_opaque_piece_percent": 47, "daylight_through_a_10_nm_film_percent": 22, "width_of_hyperbolic_range_eV": 0.0, "absorption_of_a_small_sphere_in_water_um2_per_um3": {"400 to 700 nm": 14, "700 to 1350 nm": 6.7}, "mean_interband_ε2_from_800_to_2500_nm": 29}, "structure": {"cell": {"a": 7.765, "c": 3.887}, "sites": [["Y", "3j", 0.0321, 0.4133, 0], ["Ir", "1a", 0, 0, 0], ["Ir", "1d", "1/3", "2/3", 0.5], ["In", "1f", "2/3", "1/3", 0.5], ["In", "3k", 0.0019, 0.7471, 0.5]], "relaxed_in": "r²SCAN", "starting_structure": "a guess, made by putting other elements into another crystal's structure, and relaxing or resizing it with learned potentials"}, "ground_state": {"method": "r²SCAN", "program": "dft", "energy_above_hull_meV_per_atom": 0, "magnetic_order": "none"}, "notes_on_the_results": {"notes": ["The free electrons' plasma energy is 3.35 eV (2.5 across c and 4.7 along c). The plasmon is given for light polarised along c, where the crystal conducts best. That polarisation's ε₁ first rises through zero at 1.52 eV, but with an ε₂ of 14 that is too damped to count as a plasmon. The lowest zero that is sharp, or has little loss, is the plasmon at 13.26 eV.", "Up to 8 eV, the mean ε₂ of the transitions between bands has a local peak of 24 at 2.0 eV. For light polarised along c, the ε₂ of the transitions between bands is already over 1 at 0.3 eV, the lowest energy that is looked at, so no onset is given. A clear window, in which it stays under 1 just above the plasmon, is looked for only where the plasmon lies under 5 eV.", "At 633 nm, depending on the polarisation, it reflects 54% across c and 49% along c, a contrast of 6 points by the unrounded values.", "Between 0.5 and 5 eV, a small sphere of it in water absorbs with its most prominent peak at 1.52 eV, where its cross-section for each volume is 8.2 μm² per μm³ and ε is 0.00 + 14i for the polarisation that absorbs most. By 5 eV that cross-section has risen further, to 66. The sphere's plasmon needs ε₁ near −3.5 and a small ε₂.", "From 2.46 eV to 3.61 eV, ε₁ is negative for one polarisation and positive for another, and that is the widest of several such stretches. But to count as hyperbolic it has to be larger in size than ε₂ in both, and no such range is 0.05 eV wide. Within that stretch it comes nearest at 3.05 eV, where ε is 2.6 + 13i across c and −2.3 + 12i along c."]}, "run_times": {"this_property": ["r²SCAN single point with independent-particle optics (9 atoms, 396 k-points, 145 bands, k·p interpolation between the k-points): 1.8 min on 4 vCPUs (AMD EPYC)."]}}